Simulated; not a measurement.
{"formula": "LiCl", "space_group": "Fm-3m", "property": "the electronic permittivity and Born charges in a chosen functional, on the same structure", "method": {"name": "the electrons' response, starting from the crystal as relaxed in r²SCAN", "program": "our DFT code", "settings": {"functional": "pbesol"}, "run_in": "PBEsol", "as_run": ["Our DFT code calculated the response to a field by perturbation theory in PBEsol, on the structure from r²SCAN."], "by_quantity": ["birefringence: PBEsol, on the structure from r²SCAN, of the electrons alone, at long wavelengths; in size", "electronic permittivity: PBEsol, on the structure from r²SCAN", "refractive index: PBEsol, on the structure from r²SCAN, of the electrons alone, at long wavelengths"], "in_general": "Perturbation theory in the chosen functional, with no U, gives the electrons' response to a uniform field, with local fields and exchange and correlation. The structure and magnetic order stay the ground state's, so a difference between functionals is the electrons' alone. Against about 20 crystals' measurements, the mean permittivity in PBEsol was typically 10% high, in r²SCAN 4% high and in HSE06 2% off, more at narrow gaps. Our DFT code, or in a repeat VASP, gives the permittivity and the Born charges, and our own scripts impose the crystal's symmetry and the charges' sum rule, and take square roots for the indices."}, "notes": ["Our DFT code calculated the response to a field by perturbation theory in PBEsol, on the structure from r²SCAN."], "structure": {"cell": {"a": 5.113}, "sites": [["Li", "4a", 0, 0, 0], ["Cl", "4b", 0.5, 0.5, 0.5]], "relaxed_in": "r²SCAN", "starting_structure": "a measured one from the Crystallography Open Database"}, "values": {"electronic_permittivity_in_PBEsol": 3.03, "refractive_index_in_PBEsol": 1.741, "birefringence_in_PBEsol": 0}, "notes_on_the_results": {"notes": ["Electronic permittivity ε∞, with the ions held: 3.03. Well below the gap and above the vibrations, the mean gives a refractive index of 1.741.", "Born charges in e, as means over directions: Li +1.18, Cl −1.18."]}, "run_times": {"this_calculation": ["Our DFT code, PBEsol single point (2 atoms, 7×7×7 k-mesh): 1 s on 4 vCPUs (Intel Xeon).", "Our DFT code, PBEsol DFPT permittivity and Born charges with their ground state (2 atoms, 7×7×7 k-mesh, 8×8×8 k-mesh for the field's response in a reduced basis): 13 s on 4 vCPUs (Intel Xeon).", "Together these used 56 vCPU-seconds."]}}